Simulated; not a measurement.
{"formula": "LaN", "space_group": "Fm-3m", "property": "relaxed structure and ground state", "method": {"name": "PBE", "program": "VASP 6.6.1", "in_general": "The crystal is relaxed with density functional theory in VASP, a plane-wave PAW code, using PBE, a GGA functional, with spin. DFT starts from a learned potential's guess (PET-MAD or PET-OMat) where that lies near the starting structure, and from the starting structure too where the guess goes far. A few collinear magnetic orders are tried wherever a moment survives, and the relaxation keeps the starting symmetry unless such an order lowers it. All this is at 0 K, for perfectly ordered crystals, without zero-point energy, spin–orbit coupling, a Hubbard U or long-range dispersion forces. VASP gives the energies, forces and stresses, and our own optimiser moves the atoms and the cell, with the stress corrected for the finite cutoff."}, "values": {"volume_Å3_per_atom": 18.71, "density_g_per_cm3": 6.78, "formation_energy_eV_per_atom": -1.281, "band_gap_eV": 0.0, "magnetic_order": "none"}, "structure": {"cell": {"a": 5.31}, "sites": [["La", "4a", 0, 0, 0], ["N", "4b", 0.5, 0.5, 0.5]], "relaxed_in": "PBE", "starting_structure": "a measured one from the Crystallography Open Database", "before_relaxation": {"space_group": "Fm-3m", "cell": {"a": 5.29}, "sites": [["La", "4a", 0, 0, 0], ["N", "4b", 0.5, 0.5, 0.5]]}}, "measured": ["Measured at an unlisted temperature: a = 5.290 Å (Monatshefte für Chemie 111, 1185, 1980; COD 1537959). The relaxed volume is 1.1% larger."], "notes_on_the_results": {"notes": ["Relaxed LaN: space group Fm-3m, 2 atoms in the primitive cell, 18.71 Å³ per atom, 6.78 g/cm³", "Neighbours: La has 6 N at 2.65 Å and 12 La at 3.75 Å [LaN₆ octahedron]. N has 6 La at 2.65 Å.", "Formation energy: −1.281 eV per atom, from double hcp La (space group P6_3/mmc) and N₂ molecules.", "Magnetism: no moments. No lower state came from starting with parallel spins.", "Band gap (PBE): none, or under 0.05 eV, as the valence and conduction bands touch or nearly do. The density of states at the Fermi level, averaged over about 0.1 eV, is 0.04 per eV per atom."]}, "run_times": {"this_calculation": ["VASP, PBE single point, 3 runs (2 atoms, light settings): from 9 s (5×5×5 k-mesh, spin-polarised) to 14 s (1,024 k-points, spin-polarised) on 16 vCPUs, summing to 32 s.", "The learned potential PET-OMat, finite-difference Hessian to precondition DFT's relaxation, 2 runs (2 atoms): 7 to 8 s each on 4 vCPUs (Intel Xeon).", "VASP, PBE relaxation, 2 runs (2 atoms, 2 steps): 18 s (11×11×11 k-mesh) and 23 s (14×14×14 k-mesh) on 16 vCPUs (AMD EPYC).", "VASP, PBE single point with band energies (2 atoms, 11×11×11 k-mesh, bands at 465 k-points): 24 s on 16 vCPUs (AMD EPYC).", "Together these used 27 vCPU-minutes."]}}